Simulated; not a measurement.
{"property": "how strain changes a hop's barrier", "host": "rock-salt TiN", "formula": "TiN", "defect": "Nb on a site of Ti paired with a vacancy of Ti", "symbol": "Nb_Ti–v_Ti", "method": "Plane-wave PAW DFT, in a supercell of 128 sites with 4×4×4 k-points, Methfessel–Paxton smearing of 0.2 eV and the defect's own symmetry, at 0 K and without vibrations, dispersion or spin–orbit coupling. The starts are the lowest form and the highest saddle of the lowest path for long-range travel that a search with elastic bands had found in r²SCAN, without strain and with an older build. That path keeps the vacancy within 4.3 Å of the guest. PBEsol relaxed the atoms to 0.005 eV/Å without strain, and to 0.01 at each strain of the series. The saddle, to twice those forces, came from a minimum-mode search on 2×2×2 k-points that tested its curvature and order once but not its ends, and was mostly followed by relaxations across that mode and our own Newton steps along it. r²SCAN and RPBE each moved the atoms again, without strain. Each method has its own lattice and elastic constants, and its cutoff's middle is 510 eV in PBEsol, 570 eV in r²SCAN and 510 eV in RPBE. Each relaxed cell was searched for lower electronic states of that symmetry. A strained one starts from the unstrained structure and magnetic order, so another form may come lower under strain. Dipoles come from the stress less the perfect supercell's, averaged over the defect's own symmetry.", "known_error": "This kind missed its check against measurements. The main methods missed five measured migration volumes, all small and four of them in metals, by 93% of their mean size on average, and one in its sign. PBEsol came within 15% on average of ten activation volumes of diffusion in Cu, Ag, Au and Al, but those are mostly the vacancy's formation. Five interstitials' anisotropies at rest in bcc metals came within 4% on average, though four were measured only as one range. No compound or saddle's anisotropy was checked. The k-mesh suits the barrier and the migration volume, in which its error mostly cancels, but is coarse for each state's own relaxation volume and dipole. ", "definitions": "Strain and stress are positive in tension. The conventional cell's a lies along x and its b in the plane of x and y, and tensors are listed as xx, yy, zz, yz, xz and xy. The elastic dipole is minus the formation energy's slope in the strain, with the atoms' chemical potentials fixed. The relaxation volume is that energy's slope in the pressure, where 1 Å³ is 6.24 meV/GPa. It's the crystal's change of volume at a fixed number of sites. An atom's listed neighbours are only its nearest, and may leave out bonds that are over about a tenth longer. So these volumes and the series leave out the new site that a vacancy's atom may take elsewhere, which its formation volume and enthalpy would include. The barrier is the saddle's energy over the lowest form's, which needn't lie beside it, and leaves out the defect's formation. The migration dipole is the saddle's less the mean over the lowest form's orientations, and a positive migration volume means that pressure raises the barrier. Under biaxial strain the crystal is a film on the named plane with a free face, and under uniaxial stress a bar along the named direction with free sides, both by linear elasticity. Slopes are for the printed orientation under each equivalent plane or direction. The series takes at each sign the one that lowers the energy most, as if the defect could turn, and does so for the form and the saddle separately, so it gives the easiest copy of this hop, which needn't be enough for long-range travel. The barrier's slopes hold only while a strain splits the lowest form's orientations by less than kT.", "notes": ["The series changes the barrier by more than the margin at which the search met another saddle on this path and another form. No such rival was strained, so at the larger strains this needn't be the barrier to travel."], "host_crystal": {"space_group": "Fm-3m", "a_b_c_Å": {"PBEsol": [4.204, 4.204, 4.204], "r²SCAN": [4.232, 4.232, 4.232], "RPBE": [4.274, 4.274, 4.274]}, "volume_per_atom_Å3": {"PBEsol": 9.29, "r²SCAN": 9.47, "RPBE": 9.76}, "bulk_modulus_GPa": {"PBEsol": 301, "r²SCAN": 296, "RPBE": 262}, "elastic_constants_in_PBEsol_GPa": {"C11": 644, "C12": 129, "C44": 173}}, "lowest_form": {"structure_in_PBEsol": {"point_group_within_0.04_Å": "mm2", "in_words": "One Nb has 6 N at 2.10 to 2.17 Å, and lies on a site of Ti, which in the perfect crystal has 6 neighbours at a mean 2.10 Å. A site of Ti, which in the perfect crystal has 6 neighbours at a mean 2.10 Å, is empty, with 6 N at 2.14 to 2.15 Å from its middle.", "nearest_atoms_Å": ["Nb -1.03 -1.03 0.00", "N 1.06 -1.11 0.00", "N -1.11 1.06 0.00", "N -1.07 -1.07 2.15", "N -1.07 -1.07 -2.15", "N 1.03 1.03 2.15", "N 3.18 1.03 0.00", "N 1.03 1.03 -2.15", "N 1.03 3.18 0.00", "N -1.07 -3.20 0.00", "N -3.20 -1.07 0.00"]}, "Bader_charges_and_volumes_in_PBEsol": "Nb +1.89 e and 10.5 Å³; the perfect host's N -1.73 e and 10.8 Å³; the perfect host's Ti +1.73 e and 7.8 Å³", "elastic_dipole_eV": {"PBEsol": [-1.3, -1.3, -0.3, 0.0, 0.0, -0.4], "r²SCAN": [-1.3, -1.3, -0.3, 0.0, 0.0, -0.4], "RPBE": [-1.5, -1.5, -0.6, 0.0, 0.0, -0.3]}, "relaxation_volume_Å3": {"PBEsol": -0.5, "r²SCAN": -0.5, "RPBE": -0.7}}, "saddle": {"structure_in_PBEsol": {"point_group_within_0.04_Å": "mm2", "in_words": "One Nb lies between the sites, with 2 N at 1.91 Å. A site of Ti, which in the perfect crystal has 6 neighbours at a mean 2.10 Å, is empty, with 4 N at 1.97 to 2.16 Å and 2 N at 2.40 Å from its middle. A second has the same distances. The host's other largest moves are N by 0.41 Å and N by 0.41 Å.", "nearest_atoms_Å": ["Nb 0.00 0.00 0.17", "N 1.34 -1.34 -0.12", "N -1.34 1.34 -0.12", "N 0.98 0.98 1.88", "N -0.98 -0.98 1.88", "N 1.02 1.02 -2.11", "N -1.02 -1.02 -2.11", "N 3.21 1.04 -0.09", "N -1.04 -3.21 -0.09", "N 1.04 3.21 -0.09", "N -3.21 -1.04 -0.09"]}, "Bader_charges_and_volumes_in_PBEsol": "Nb +1.85 e and 11.7 Å³", "elastic_dipole_eV": {"PBEsol": [16.7, 16.7, -5.8, 0.0, 0.0, -13.0], "r²SCAN": [16.6, 16.6, -2.4, 0.0, 0.0, -12.8], "RPBE": [15.5, 15.5, 0.7, 0.0, 0.0, -11.5]}, "relaxation_volume_Å3": {"PBEsol": 4.9, "r²SCAN": 5.5, "RPBE": 6.5}}, "hop": {"largest_moves_between_its_ends": "Nb by (2.0, 2.0, 0.0) Å", "barrier_eV": {"PBEsol": 4.82, "r²SCAN": 4.64, "RPBE": 4.33}, "migration_dipole_eV": {"PBEsol": [17.7, 17.7, -4.8, 0.0, 0.0, -13.0], "r²SCAN": [17.5, 17.5, -1.4, 0.0, 0.0, -12.8], "RPBE": [16.6, 16.6, 1.9, 0.0, 0.0, -11.5]}, "migration_volume_Å3": {"PBEsol": 5.4, "r²SCAN": 6.1, "RPBE": 7.2}, "slopes_of_the_barrier": {"meV_per_%_of_biaxial_strain": {"(0 0 1)": {"PBEsol": -373, "r²SCAN": -357, "RPBE": -324}, "(0 1 0), (1 0 0)": {"PBEsol": -57, "r²SCAN": -84, "RPBE": -109}}, "meV_per_%_of_strain_under_uniaxial_stress": {"[1 0 0], [0 1 0]": {"PBEsol": -155, "r²SCAN": -146, "RPBE": -132}, "[0 0 1]": {"PBEsol": 108, "r²SCAN": 77, "RPBE": 43}}}, "classical_rates_with_an_assumed_prefactor_of_1e13_per_s": {"at_400_°C": {"log10_of_hops_per_s": {"PBEsol": -23.1, "r²SCAN": -21.7, "RPBE": -19.4}, "factor_at_1_GPa_of_pressure": {"PBEsol": 0.56, "r²SCAN": 0.52, "RPBE": 0.46}, "range_of_the_methods_in_decades": 3.7}}}, "agreement_of_the_methods": "Each of the defect's volumes and slopes has 3 methods. Of the 7 that aren't close to zero, they agree on every sign, and their range is a median 24% of the largest size.", "series_in_PBEsol": {"hydrostatic_pressure": {"volume_change_%": [-1.5, 0.0, 1.5], "pressure_GPa": [4.67, 0.0, -4.36], "lowest_form": {"mean_distance_from_Nb_to_its_6_nearest_N_Å": [2.129, 2.138, 2.148], "mean_distance_from_an_empty_site_of_Ti_to_its_neighbours_Å": [2.133, 2.149, 2.166]}, "saddle": {"mean_distance_from_Nb_to_its_2_nearest_N_Å": [1.907, 1.912, 1.917], "mean_distance_from_an_empty_site_of_Ti_to_its_neighbours_Å": [2.172, 2.188, 2.203]}, "barrier_eV": [4.965, 4.821, 4.661]}, "biaxial_strain_on_(0 0 1)_unless_another_is_named": {"strain_%": [-2.0, -1.0, 0.0, 1.0, 2.0], "stress_GPa": [-16.43, -7.69, 0.0, 6.76, 12.67], "volume_change_per_unit_strain": 1.6, "lowest_form": {"plane": ["(0 0 1)", "(0 0 1)", null, "(0 1 0)", "(0 1 0)"], "mean_distance_from_Nb_to_its_6_nearest_N_Å": [2.119, 2.129, 2.138, 2.149, 2.159], "mean_distance_from_an_empty_site_of_Ti_to_its_neighbours_Å": [2.114, 2.131, 2.149, 2.167, 2.186]}, "saddle": {"plane": ["(0 1 0)", "(0 1 0)", null, "(0 0 1)", "(0 0 1)"], "mean_distance_from_Nb_to_its_2_nearest_N_Å": [1.913, 1.914, 1.912, 1.93, 1.948], "mean_distance_from_an_empty_site_of_Ti_to_its_neighbours_Å": [2.156, 2.17, 2.188, 2.203, 2.218]}, "barrier_eV": [4.77, 4.833, 4.821, 4.451, 4.084]}, "uniaxial_stress_along_[1 0 0]_unless_another_is_named": {"strain_%": [-1.0, 0.0, 1.0], "stress_GPa": [-6.35, 0.0, 5.67], "volume_change_per_unit_strain": 0.67, "lowest_form": {"direction": ["[1 0 0]", null, "[0 0 1]"], "mean_distance_from_Nb_to_its_6_nearest_N_Å": [2.134, 2.138, 2.143], "mean_distance_from_an_empty_site_of_Ti_to_its_neighbours_Å": [2.142, 2.149, 2.157]}, "saddle": {"direction": ["[0 0 1]", null, "[1 0 0]"], "mean_distance_from_Nb_to_its_2_nearest_N_Å": [1.921, 1.912, 1.919], "mean_distance_from_an_empty_site_of_Ti_to_its_neighbours_Å": [2.179, 2.188, 2.194]}, "barrier_eV": [4.675, 4.821, 4.663]}}, "run_times": ["PBEsol relaxation and search for lower states of the perfect supercell, in the DFT code (128 atoms): 54 s on 32 vCPUs (AMD EPYC).", "PBEsol relaxation and search for lower states, in the DFT code (127 atoms): 575 s on 32 vCPUs (Intel Xeon).", "PBEsol relaxations and searches for lower states under strain of the perfect supercell, in the DFT code, 5 runs (128 atoms): 111 to 701 s each on 32 vCPUs (AMD EPYC).", "PBEsol relaxations and searches for lower states under strain, in the DFT code, 3 runs (127 atoms): 966 to 1,615 s each on 32 vCPUs (AMD EPYC).", "PBEsol saddle search, in the DFT code (127 atoms): 435 s on 32 vCPUs (AMD EPYC 9755).", "PBEsol saddle search and search for lower states, in the DFT code (127 atoms): 1,010 s on 32 vCPUs (AMD EPYC 9755).", "PBEsol saddle searches and searches for lower states under strain, in the DFT code, 3 runs (127 atoms): 1,411 to 4,566 s each on 32 vCPUs (AMD EPYC, Intel Xeon).", "r²SCAN relaxation and search for lower states of the perfect supercell, in the DFT code (128 atoms): 100 s on 32 vCPUs (AMD EPYC).", "r²SCAN relaxation and search for lower states, in the DFT code (127 atoms): 3,163 s on 32 vCPUs (Intel Xeon).", "r²SCAN saddle search and search for lower states, in the DFT code (127 atoms): 1,091 s on 32 vCPUs (AMD EPYC).", "RPBE relaxation and search for lower states of the perfect supercell, in the DFT code (128 atoms): 62 s on 32 vCPUs (AMD EPYC).", "RPBE relaxation and search for lower states, in the DFT code (127 atoms): 1,283 s on 32 vCPUs (Intel Xeon).", "RPBE saddle search and search for lower states, in the DFT code (127 atoms): 949 s on 32 vCPUs (Intel Xeon)."]}